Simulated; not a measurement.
{"formula": "LiIn", "space_group": "Fd-3m", "property": "relaxed structure and ground state", "method": {"name": "r²SCAN+D3", "program": "dft", "in_general": "The crystal is relaxed with density functional theory in a plane-wave PAW code, using r²SCAN+D3, with spin. That is r²SCAN, a meta-GGA functional, with the D3(BJ) correction for dispersion forces. DFT starts from a learned potential's guess (PET-MAD or PET-OMat) where that lies near the starting structure, and from the starting structure too where the guess goes far. A few collinear magnetic orders are tried wherever a moment survives, and the relaxation keeps the starting symmetry unless such an order lowers it. All this is at 0 K, for perfectly ordered crystals, without zero-point energy, spin–orbit coupling or a Hubbard U. D3 adds an attraction between pairs of atoms, whose strength goes by their elements and their numbers of neighbours. It is used with Becke–Johnson damping and without its three-body term. D4 has one, but its pair terms differ too, since they depend on charges and have other fitted numbers. In the binding between layers, chains or molecules, that difference outweighed the triples in about half of 38 crystals that we compared. For some elements the pairs' strength can change abruptly with the number of neighbours, which put steps of up to 75 meV per atom in the energies of their measured crystals as we scaled the cells. Such steps turned up with Cr, Mn, Fe, Co, Ni, Ge, Mo, Tc, Ru, Pd, In, Sn, W, Re, Tl and Pb, though seldom with some of them."}, "notes": ["The dispersion term of r²SCAN+D3 can change abruptly with an atom's number of neighbours. As we scaled measured crystals' cells, this put steps of up to 5 meV per atom in the energies of some with In. We didn't check this crystal or its elements' references for such a step. One could make its cell and energy wrong."], "structure": {"origin_choice": 2, "cell": {"a": 6.763}, "sites": [["Li", "8a", 0.125, 0.125, 0.125], ["In", "8b", 0.375, 0.375, 0.375]], "relaxed_in": "r²SCAN+D3", "starting_structure": "a measured one from the Crystallography Open Database", "before_relaxation": {"space_group": "Fd-3m", "origin_choice": 2, "cell": {"a": 6.786}, "sites": [["Li", "8a", 0.125, 0.125, 0.125], ["In", "8b", 0.375, 0.375, 0.375]]}}, "values": {"volume_Å3_per_atom": 19.33, "density_g_per_cm3": 5.23, "formation_energy_eV_per_atom": -0.375, "band_gap_eV": 0.0, "magnetic_order": "none"}, "measured": ["Measured at an unlisted temperature: a = 6.786 Å (Zeitschrift für Physikalische Chemie, Abteilung B: Chemie der Elementarprozesse, Aufbau der Materie 20, 245, 1933; COD 1539527). Cells that old were often given in kX units, and so may be 0.2% too short. The relaxed volume is 1.0% smaller."], "notes_on_the_results": {"notes": ["Relaxed LiIn: space group Fd-3m, 4 atoms in the primitive cell, 19.33 Å³ per atom, 5.23 g/cm³", "Neighbours: Li has 4 Li at 2.93 Å and 10 In (4 at 2.93 and 6 at 3.38 Å). In has 10 Li (4 at 2.93 and 6 at 3.38 Å) and 4 In at 2.93 Å.", "Formation energy: −0.375 eV per atom, from bcc Li (space group Im-3m) and fcc In (space group Fm-3m, not its usual form).", "Magnetism: no moments survive from a start with parallel spins.", "Band gap (r²SCAN+D3): none, as the valence and conduction bands overlap, by at least 0.59 eV. The density of states at the Fermi level, averaged over about 0.1 eV, is 0.15 per eV per atom."]}, "run_times": {"this_calculation": ["r²SCAN+D3 single point, 3 runs (4 atoms): from 2 s (432 k-points, light settings) to 4 s (5×5×5 k-mesh, spin-polarised) on 4 vCPUs (Intel Xeon), summing to 9 s.", "r²SCAN+D3 relaxation, 2 runs (4 atoms): 9 s (8×8×8 k-mesh, 5 steps) and 20 s (14×14×14 k-mesh, 4 steps) on 4 vCPUs (Intel Xeon).", "r²SCAN+D3 single point with band energies, 3 runs (4 atoms, 8×8×8 k-mesh): from 5 s (bands at 108 k-points) to 7 s (bands at 299 k-points) on 4 vCPUs, summing to 18 s.", "s-dftd3, D3 dispersion energies at several volumes (4 atoms): 1 s on 4 vCPUs (AMD EPYC).", "Together these used 3.8 vCPU-minutes."]}}